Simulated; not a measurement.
{"formula": "CaLaAgTe3", "space_group": "P2_1/m", "property": "point defect", "of": {"defect": "Ca on Ag's site"}, "method": {"name": "HSE06 supercell at one k-point, with the atoms held where r²SCAN+rVV10 left them after a search in PBEsol, and corrected for its size", "program": "VASP 6.6.1, with our DFT code for the band gap and the permittivities, and pydefect 0.10.1 for the correction"}, "notes": ["Charges from +1 to −1 were calculated, in a supercell of 48 atoms whose images lie 11.7 Å apart. There, at one mean-value k-point, away from Γ, VASP relaxed ten defect structures with PBEsol, and then, with r²SCAN+rVV10, the best at each charge that the defect held. A relaxation stops, often at its first step in the second functional, once it is predicted to gain under 4 meV more in the first or 8 meV in the second, and that gain is counted. One that runs out of steps may have up to 50 meV left. The size correction (after Kumagai and Oba) uses a static permittivity of 12.6 to 17.5 by axis.", "Only the nearest neighbours are listed, so longer bonds may be left out.", "A shallow level's depth isn't the hybrid's own, since the model takes its mass and permittivity from the study in r²SCAN.", "The remaining notes are on the crystal's structure and ground state.", "r²SCAN+rVV10 puts Cu's and Ag's filled d levels too high, so such a compound's gap is typically 0.6 to 1.1 eV too narrow, and can close.", "With spin–orbit coupling a gap in r²SCAN+rVV10 is usually too narrow, so it needn't be nearer the real one than the gap without."], "caution": "Some of these results are doubtful; see the notes after them.", "structure": {"cell": {"a": 8.944, "b": 4.37, "c": 9.805, "beta": 102.97}, "sites": [["Ag", "2e", 0.0803, 0.25, 0.0794], ["Ca", "2e", 0.6685, 0.25, 0.6651], ["La", "2e", 0.1865, 0.25, 0.7419], ["Te", "2e", 0.0867, 0.25, 0.3697], ["Te", "2e", 0.5815, 0.25, 0.3374], ["Te", "2e", 0.7459, 0.25, 0.9963]], "relaxed_in": "r²SCAN+rVV10", "starting_structure": "a calculated one from the Alexandria database"}, "values": {"host_band_gap_eV": 1.25, "stable_charges": [1, 0], "transition_levels": [{"charges": "+1/0", "above_valence_band_eV": 1.23, "below_conduction_band_eV": 0.03, "kind": "shallow donor"}]}, "ground_state": {"method": "r²SCAN+rVV10", "program": "our DFT code", "energy_above_hull_meV_per_atom": 21, "magnetic_order": "none"}, "notes_on_the_results": {"notes": ["VASP then ran HSE06 on two of the defect's structures and on the perfect cell, with the atoms held. Those are the states that were stable in r²SCAN or might become so, and the hybrid hasn't tested any other charge. The valence-band top is the perfect cell's highest level, moved by r²SCAN's step from its k-point to the true top, and the gap of 1.3 eV is HSE06's by our DFT code. These values leave out spin–orbit coupling, which narrows the ground state's gap by 0.20 eV.", "As the Fermi level rises through the gap, the defect's charge goes from +1 to 0. (+1/0) is shallow: no deeper state of its electron was found, and a hydrogen-like model with a calculated band mass of 0.41 free-electron masses binds it by roughly 0.025 eV. No negative state was found to be stable in the gap.", "Counting from the valence-band top, the study from r²SCAN+rVV10's energies, in the same gap, has (+1/0) shallow, about 0.025 eV from the conduction-band bottom by a hydrogen-like model.", "At a charge of +1, it has 4 Te at 2.92 to 3.04 Å and 2 Ag at 3.13 Å, where Ag had 4 Te at 2.83 to 2.92 Å and 2 Ag at 2.87 Å, and lies 0.3 Å off the site.", "In HSE06 some of the charge is in a band at a charge of 0, so that state is left out.", "Much of the conduction-band bottom lies on La, whose 4f levels r²SCAN+rVV10 misplaces, so the defect's levels are less sure than usual. At a charge of −1 the extra electrons spread widely from each of the search's usual starting structures that settled in PBEsol, whose conduction band lies too low. So four distorted starting structures were relaxed again at a k-point where that band lies 0.46 eV higher. The lowest structure that kept those electrons localised gave no such state back at the usual k-point, with its atoms held. A DX centre isn't ruled out.", "These further numbers aren't settled. A state at a charge of 0 isn't counted, since some of the charge is in a band. If it is counted, then by HSE06's own states, at +1 and 0, (+1/0) lies 0.20 eV inside the conduction band. The energy of so spread an electron depends on the cell. At its one k-point, the perfect crystal's lowest empty level lies 0.45 eV above the conduction-band bottom, and the electron gains up to 0.09 eV by exchange with itself."], "on_the_method": {"known_error": "This sort of defect wasn't checked systematically, but donors' levels deeper than 0.1 eV were 0.3 eV from measured ones on average, and anion vacancies' 0.5 eV."}}, "run_times": {"this_property": ["Our DFT code, r²SCAN single point, 2 runs (12 atoms): 14 s (24 k-points) and 23 s (100 k-points) on 4 vCPUs (AMD EPYC).", "Our DFT code, r²SCAN single point with band energies, 2 runs (12 atoms, 72 k-points): 11 s (bands at 33 k-points) and 19 s (bands at 124 k-points) on 16 vCPUs (AMD EPYC).", "Our DFT code, r²SCAN single point with band energies, 2 runs (12 atoms): 15 s (48 k-points, bands at 4 k-points) and 20 s (72 k-points, bands at 22 k-points) on 4 vCPUs.", "Our DFT code, HSE06 single point with band energies (12 atoms, 48 k-points, bands at 3 k-points): 2.3 min on 32 vCPUs (Intel Xeon).", "Our DFT code, HSE06 single point (12 atoms, 48 k-points): 97 s on 32 vCPUs (Intel Xeon).", "Our DFT code, r²SCAN DFPT Γ-point phonons, permittivity and Born charges with their ground state (12 atoms, 72 k-points, further k-points of its own for the field's response): 1.9 min on 16 vCPUs (AMD EPYC).", "pydefect, finite-size charge corrections, 11 runs: 2 to 3 s each on 4 vCPUs (AMD EPYC), summing to 24 s.", "Its runs, timed or not, include those on the perfect crystal, and the semilocal search for the defect's structures."]}}